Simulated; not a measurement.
{"property": "adsorption energy", "adsorbate": "EtI", "adsorbate_name": "iodoethane", "adsorbate_formula": "C2H5I", "surface": "TiN(111), with a full layer of O in the places of the next N, and H on one O in three", "series": ["Adsorption of ethyl compounds, EtX, on TiN(111), with a full layer of O in the places of the next N, and H on one O in three, changing the head group X", "Adsorption of EtI on the metals, nitrides and oxides that meet in selective deposition, changing the surface", "Adsorption of EtI on TiN(111), changing how the surface is ended"], "definition": "The energy of the slab with one adsorbate, less those of the relaxed clean slab and the free adsorbate, so that a negative one means binding. It has no zero-point, thermal or spin–orbit term.", "method": "Plane-wave PAW DFT, with a dipole correction and Gaussian smearing of 0.2 eV, extrapolated to none. r²SCAN+rVV10 relaxed the slabs at a cutoff of 570 eV with a shifted 2×2 mesh, and their energies are single points with a shifted 3×3 mesh. rev-vdW-DF2 and vdW-DF2 each relaxed the lowest structure and its references again, with no search of its own (so a looser form may be lower in it) and with the slab scaled to its own lattice, at 510 eV (570 for vdW-DF2). The free adsorbate is in a box, at Γ with 0.01 eV of smearing. The DFT code's cutoffs are the middle of a smooth edge, and its single points have its search for lower electronic states. The slab's runs have no spin.", "slab": "The slab was cut from the bulk crystal, with 7 atomic layers, of which 4 are Ti. The lowest 3 are held at the bulk's places. A held layer of O covers its back. Its cell has 48 Ti, 36 N, 24 O and 4 H, and one adsorbate on one side, which is 1.08 per nm².", "search": "The learned potential PET-MAD with D3 and another learned potential proposed poses from 240 starts and 48 further moves. DFT took a few steps in 10 trials, and went on to relax 4. The search was for the whole molecule, and didn't look for its reactions, whose products may lie much lower. Starts were put in contact, so a barrier may lie between the gas and a structure here.", "known_errors": "This sort of face wasn't checked against measurements. On others r²SCAN+rVV10 mostly bound small adsorbates too strongly, with mean errors of 23% for atoms, radicals and CO on bare metals, 31% for other molecules there and 41% on bare conducting compounds. Against the RPA on its own structures, on Cu, Ru, Mo and TiN, r²SCAN+rVV10 bound molecules more strongly by 0.42 eV on average (44%, in 38 cases), and atoms and radicals by 0.45 eV (12%, in 17). rev-vdW-DF2 did so by 21% and 13%. In 70 random cases, two searches that were at least as thorough as this one differed by over 0.05 eV in five (by up to 1.2 eV, or about 50%), and in a sixth only one of them found a minimum with the molecule whole. So a lower structure is missed in a few per cent or more. In 25 cases, 1.3 to 2 times the area moved the energy by 0.02 eV on average (1%), and 0.19 at most. On ten metallic faces two more held layers moved CO's and O's energies by 0.06 eV on average (2%), and by 0.13 at most.", "notes": ["The full, ordered layer is an idealised ending."], "adsorption_energy_eV": {"r²SCAN+rVV10": -0.56, "rev-vdW-DF2": -0.52, "vdW-DF2": -0.51}, "agreement": "The 3 functionals agree on the sign. They span 0.05 eV, or 9% of r²SCAN+rVV10's value.", "log10_of_the_desorption_rate_per_s": {"about": "Only an estimate, which takes the binding energy for the barrier. Its prefactor of 1e16 per second is assumed, and could be off by two or three powers of ten. Each 0.1 eV of error in the energy is about another, and r²SCAN+rVV10 mostly binds too strongly, so the true rate is probably higher, and may lie outside the range. A reaction may come first.", "150 °C": {"r²SCAN+rVV10": 9, "range_over_the_functionals": [9, 10]}, "300 °C": {"r²SCAN+rVV10": 11, "range_over_the_functionals": [11, 12]}}, "in_r²SCAN+rVV10": {"geometry": {"about": "A bond here is a distance within 0.4 Å of the sum of two covalent radii, or 0.3 Å with H.", "binding": "No atom of it is within bonding distance of the surface. It accepts 1 hydrogen bond.", "hydrogen_bonds_ang": [{"surface O–H···I": 2.51}], "height_of_its_lowest_C_over_the_outermost_O_ang": 2.95, "its_most_changed_bonds_free_and_adsorbed_ang": {"I–C": [[2.167, 2.178]], "C–H": [[1.094, 1.096], [1.089, 1.091], [1.089, 1.09], [1.086, 1.087]], "C–C": [[1.508, 1.507]]}, "largest_move_in_the_slab_but_for_H_ang": {"O": 0.01}, "shortest_distance_to_its_periodic_images_ang": 6.67}, "parts_of_the_energy_eV": {"straining_the_slab": 0.01, "straining_the_adsorbate": 0.0, "joining_the_two_in_those_shapes": -0.57}, "rVV10's_term_within_the_whole_eV": -0.29, "bader_charges_e": {"net_on_the_adsorbate's_atoms": 0.05, "at_its_closest_bonds_before_and_after": {"surface H (which had bonds to 1 O)": [0.61, 0.6], "adsorbate I (which had bonds to 1 C)": [-0.04, -0.04]}}, "dipole_of_the_free_adsorbate_debye": 2.11, "work_function_clean_and_covered_eV": [3.53, 3.58], "d_band_centre_of_the_clean_site_from_the_fermi_level_eV": {"Ti": 0.76}, "structure": {"about": "In Å, from the slab's nearest atom, with z along the outward normal.", "cell_ang": [[10.347, 0.0, 0.0], [-5.174, 8.961, 0.0], [0.0, 0.0, 31.0]], "adsorbate": ["C -0.48 -0.68 2.99", "C 0.78 0.14 3.05", "I 2.51 -1.08 3.55", "H -1.30 -0.02 2.69", "H -0.73 -1.12 3.96", "H -0.39 -1.48 2.25", "H 0.77 0.90 3.83", "H 1.05 0.57 2.09"], "nearest_atoms_of_the_slab": ["O 0.00 0.00 0.00", "H -2.61 -1.50 1.08", "H 2.62 -1.51 1.08", "O 0.00 -2.99 0.01", "O 2.58 1.49 0.01", "H -0.01 3.01 1.08", "O -2.59 -1.50 0.12", "Ti 0.90 1.43 -1.03", "O 2.59 -1.50 0.10", "O 0.00 2.99 0.12", "O -2.59 1.49 0.01", "Ti 0.79 -1.49 -1.02", "Ti -1.68 0.07 -1.01", "Ti -1.68 -3.06 -1.02"]}}, "as_the_other_functionals_relaxed_it": {"rev-vdW-DF2": {"lattice_longer_by_percent": 0.1, "distance_from_its_H_to_O_ang": 2.42}, "vdW-DF2": {"lattice_longer_by_percent": 2.5, "distance_from_its_H_to_O_ang": 2.36}}, "orbital_levels_from_the_vacuum_eV": {"about": "An empty level within 1.2 eV of the vacuum is left out.", "r²SCAN+rVV10": {"free_adsorbate": {"highest_filled": -6.31, "lowest_empty": -1.49}}}, "runs_below": "They are those on the slab with its adsorbate, and any that ran out of memory. The references' had like inputs, and are left out with their warnings. The first steps were stopped after six on purpose, which the DFT code can call a failure.", "run_times": ["relaxations with a learned potential, and not DFT (120 atoms): 24 s on one shared H100.", "search for poses with the learned potential PET-MAD-S 1.6.0 and D3 (120 atoms): 1,042 s on 16 vCPUs (AMD EPYC).", "r²SCAN+rVV10 first steps from several poses in the DFT code, 3 runs (120 atoms): 645 to 1,220 s each on 8 vCPUs (AMD EPYC).", "r²SCAN+rVV10 relaxation, 2 runs (120 atoms): 120 to 1,077 s each on 8 vCPUs (AMD EPYC).", "run in the DFT code that needed more memory, 2 runs: 444 to 815 s each on 8 vCPUs (AMD EPYC).", "r²SCAN+rVV10 single point (120 atoms): 368 s on 16 vCPUs (AMD EPYC).", "r²SCAN+rVV10 single point, 2 runs (120 atoms): 773 to 873 s each on 8 vCPUs (AMD EPYC).", "rev-vdW-DF2 relaxation (120 atoms): 216 s on 8 vCPUs (AMD EPYC).", "rev-vdW-DF2 single point (120 atoms): 148 s on 8 vCPUs (AMD EPYC).", "vdW-DF2 relaxation (120 atoms): 686 s on 8 vCPUs (AMD EPYC).", "vdW-DF2 single point (120 atoms): 101 s on 16 vCPUs (AMD EPYC)."]}